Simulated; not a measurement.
{"formula": "IrSbS", "space_group": "Pca2_1", "property": "refractive index and optical absorption", "method": {"name": "r²SCAN by independent particles, moved to HSE06's gap, without excitons, local fields, phonons or spin–orbit coupling", "program": "dft", "known_error": "In our tests on 54 crystals with direct gaps over 1.2 eV, it missed the refractive index measured below the gap by 3% on average, while Abbe numbers were about a quarter too high, and absorption near the edge was often only half the measured."}, "notes": ["If p, d or f levels of Ir and Sb form a band edge, spin–orbit coupling mixes them, which can brighten a weak or forbidden transition, though not one that parity forbids.", "The onsets share the error of HSE06's gap. In our tests on nine compounds of Pd, Pt or Ir without moments, none an oxide, fluoride or chloride, HSE06 missed the measured gap by 0.3 eV on average, either way.", "Coordinates of k are in the reciprocal axes of the conventional cell.", "The remaining notes are on the crystal's structure and ground state.", "The gap in r²SCAN is typically 20 to 30% too narrow, by our tests."], "caution": "Some of these results are doubtful; see the notes after them.", "structure": {"cell": {"a": 6.079, "b": 6.066, "c": 6.079}, "sites": [["Ir", "4a", 0.0093, 0.2347, 0], ["Sb", "4a", 0.1194, 0.6344, 0.1166], ["S", "4a", 0.118, 0.1266, 0.3795]], "relaxed_in": "r²SCAN", "starting_structure": "a calculated one from the Materials Project"}, "values": {"refractive_index_at_long_wavelengths": 3.61, "electronic_permittivity": 13.0, "refractive_index_at_589_nm": 4.17, "refractive_index_at_589_nm_by_polarisation": {"along a": 4.16, "along b": 4.18, "along c": 4.16}, "birefringence_at_long_wavelengths": 0.01, "birefringence_at_589_nm": 0.025, "abbe_number": null, "onset_of_direct_absorption_at_1_per_μm_eV": 2.34, "onset_above_band_gap_eV": 0.53, "onset_of_direct_absorption_at_10_per_μm_eV": 2.62, "direct_absorption_at_589_nm_per_μm": 0, "efficiency_of_an_ideal_solar_cell_0.5_μm_thick_by_direct_absorption_percent": 11.2}, "ground_state": {"method": "r²SCAN", "program": "dft", "energy_above_hull_meV_per_atom": 0, "magnetic_order": "none"}, "notes_on_the_results": {"notes": ["Every transition is moved up by 0.51 eV, which makes the least direct gap 2.34 eV, as in HSE06. The band gap in HSE06 is 1.82 eV, and without phonons nothing is absorbed between the two.", "The transition across r²SCAN's least direct gap, at a point near k = (0.03, 0.17, 0.03), is weak: its Kane energy 2|p|²/m is 0.17 eV, as a mean over polarisations (0.45 along a, 0.02 along b and 0.04 along c). The first transition at that point whose mean Kane energy is 1 eV or more lies 1.78 eV higher.", "The polarisations' onsets lie close together: their spread, from where one reaches 1 per μm to where all do, is 0.03 eV.", "Up to 9 eV, the mean ε₂, smoothed, has a peak of 23 at 3.6 eV.", "The mean index rises by 0.6997 from 656 to 486 nm, for an Abbe number of 4.5, which doesn't count, since the crystal absorbs at or near those wavelengths.", "Sunlight (AM1.5G) offers 19.2 mA/cm² above the band gap of 1.82 eV, of which a film 500 nm thick on a mirror, with no reflection at its front, absorbs 8.2 by direct transitions. With only the radiative loss of a perfect absorber with that gap, a film's efficiency would be 11.2%. With so indirect a gap a real film also absorbs with a phonon's help, as silicon does, and could be far more efficient.", "Spin–orbit coupling, which is left out, narrows the least direct gap by 0.08 eV, and may move the onsets by as much."]}, "run_times": {"this_property": ["HSE06 single point with band energies (12 atoms, 5×5×5 k-mesh, bands at 6 k-points): 84 s on 16 vCPUs (AMD EPYC).", "r²SCAN single point with independent-particle optics, 2 runs (12 atoms, 96 k-points): 25 s (1 k-point for the optics, 40 empty bands) and 6.1 min (65 empty bands) on 4 vCPUs (AMD EPYC).", "Together these used 48 vCPU-minutes."]}}